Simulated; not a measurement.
{"formula": "Sn2VF8", "space_group": "C2/m", "property": "band gap", "method": {"name": "HSE06, without phonons or spin–orbit coupling, but for the values that name the coupling", "program": "dft", "known_error": "In our tests on 44 magnetic insulators of 3d metals, HSE06 missed the measured gap, mostly an edge of absorption, by 0.7 eV on average, and was usually too wide."}, "notes": ["The least direct gap is taken within one spin.", "Excitations within a partly filled d shell can absorb light far below this gap.", "That is with the moments along c, and is only an estimate, since a magnet's band edges may be other states in the two methods.", "Coordinates of k are in the reciprocal axes of the conventional cell.", "The remaining notes are on the crystal's structure and ground state.", "r²SCAN+U+rVV10 can choose the wrong magnetic order, or give one to a crystal that really has none.", "A U can give moments to a compound with one d electron that really has none, as it does the metal SrVO₃, and VO₂, whose ions really pair."], "caution": "The crystal's structure or ground state is in some doubt; see the notes after the results.", "values": {"band_gap_eV": 2.77, "gap_type": "between opposite spins", "valence_top_at": "zone-boundary point k = (1, 0, −0.5)", "conduction_bottom_at": "Γ", "least_direct_gap_eV": 2.82, "least_direct_gap_at": "zone-boundary point k = (0, 0, 0.5)", "band_gap_with_spin_orbit_eV": 2.77, "sizes_of_the_largest_moments_within_atomic_spheres_μB": {"V": 0.77}}, "structure": {"cell": {"a": 10.962, "b": 7.099, "c": 4.525, "beta": 110.1}, "sites": [["Sn", "4i", 0.3556, 0, 0.6488], ["V", "2a", 0, 0, 0], ["F", "4i", 0.1384, 0, 0.8814], ["F", "4i", 0.432, 0, 0.1844], ["F", "8j", 0.0824, 0.1904, 0.2946]], "relaxed_in": "r²SCAN+U+rVV10 (U = 1 eV on V)", "starting_structure": "a calculated one from the Alexandria database"}, "ground_state": {"method": "r²SCAN+U+rVV10", "program": "dft", "energy_above_hull_meV_per_atom": 101, "band_gap_eV": 1.47, "band_gap_with_spin_orbit_eV": 1.46, "magnetic_order": "ferromagnetic", "kind_of_order_is_decided_in_this_method": false}, "notes_on_the_results": {"notes": ["The valence top is in the minority spin, and the conduction bottom in the other.", "Spin–orbit coupling doesn't change the gap in r²SCAN+U+rVV10 on this structure, and so is taken not to change HSE06's.", "The remaining notes are on the crystal's structure and ground state.", "The crystal's relaxation moved far from the starting structure.", "The magnetic order is undecided, since the lowest states are too close to rank with confidence.", "The gap depends on the order: in r²SCAN+U+rVV10 and on the same k-points, another state, with opposed spins and no net moment, has a gap that is 0.09 eV wider."]}, "run_times": {"this_property": ["HSE06 single point with band energies (11 atoms, 45 k-points, bands at 6 k-points, spin-polarised): 29 s on 16 vCPUs (AMD EPYC)."]}}